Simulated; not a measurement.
{"formula": "BaAg2GaS4", "space_group": "I222", "property": "orbital make-up of the electronic states", "method": {"name": "r²SCAN, with Löwdin's projections of the states", "program": "our DFT code", "known_error": "In our tests on 61 crystals, our DFT code and VASP agreed within 0.05 eV on a centre and 1 point on a share nine times in ten, but another choice of orbitals often changes a share by 10 to 60% of itself, and typically moves a centre by 0.1 eV, or by 0.3 for an early metal's d and 0.7 for a metal's p."}, "notes": ["Our DFT code projects the states on free atoms' orbitals, made orthogonal by Löwdin's method, and our own script averages over energy, so counts and shares are approximate.", "A shell's centre is the mean energy of the middle 80% of its filled states, over all its element's atoms, and its marks are the means around their 10% and 90% points. Its count includes its share of the bonds, so a formally empty shell has one too.", "Energies are from the Fermi level, and states are counted down to −12 eV, or −17 for Ba 5p, Ga 4s, Ga 4p and S 3p. A shell may have gaps between its marks, so its centre is a mean and needn't be a level. Weight in a distant band can pull a mark far out, and the centre too.", "Densities of states are of both spins, and are converged to about 5%, except beside narrow peaks and in dips. Those at the Fermi level are averaged over about 0.1 eV, so beside a steep edge they take in its tail.", "The rest of the states lies in shells that aren't named, such as most elements' outer s, or in no orbital, as between the atoms. Most metals' empty p shells aren't projected on, so their neighbours' counts and shares take in part of that weight.", "The empty d shell of Ba is projected on for the shares, and not for the counts.", "The d shell of Ba is wide enough to take in part of the neighbours' states, so its weight at the Fermi level can be too high.", "These states are calculated without spin–orbit coupling, which would split Ba 5p."], "structure": {"cell": {"a": 6.754, "b": 6.916, "c": 7.875}, "sites": [["Ag", "4i", 0, 0, 0.2958], ["Ba", "2b", 0.5, 0, 0], ["Ga", "2d", 0, 0.5, 0], ["S", "8k", 0.1959, 0.3065, 0.164]], "relaxed_in": "r²SCAN", "starting_structure": "a calculated one from the Alexandria database"}, "values": {"filled_shells": {"Ag 4d": {"electrons_per_atom": 9.7, "centre_eV": -3.75, "lower_mark_eV": -4.8, "upper_mark_eV": -2.1}, "Ba 5p": {"electrons_per_atom": 6.0, "centre_eV": -12.1, "lower_mark_eV": -13.0, "upper_mark_eV": -11.4}, "Ga 4s": {"electrons_per_atom": 1.0, "centre_eV": -7.95, "lower_mark_eV": -13.6, "upper_mark_eV": -4.4}, "Ga 4p": {"electrons_per_atom": 1.7, "centre_eV": null, "lower_mark_eV": null, "upper_mark_eV": -2.1}, "S 3p": {"electrons_per_atom": 4.9, "centre_eV": -2.5, "lower_mark_eV": -5.2, "upper_mark_eV": -0.8}}, "states_at_the_fermi_level_per_eV_per_atom": 0.43, "mean_states_per_eV_per_atom_in_ranges_from_the_fermi_level": {"−1.5 to 0 eV": 0.63, "−0.3 to 0 eV": 0.37, "0 to 0.3 eV": 0.28, "0 to 1.5 eV": 0.085}, "shares_at_the_fermi_level_percent": {"S 3p": 67, "Ag 4d": 23, "Ba 5d": 2, "Ga 4p": 1, "the rest": 7}, "states_at_the_fermi_level_per_eV_per_atom_of_its_element": {"Ag 4d": 0.4, "Ba 5d": 0.06, "Ga 4s": 0.004, "Ga 4p": 0.041, "S 3p": 0.57}}, "ground_state": {"method": "r²SCAN", "program": "our DFT code", "energy_above_hull_meV_per_atom": 7, "magnetic_order": "none"}, "notes_on_the_results": {"notes": ["Part of Ga 4p lies far down, among the s bands, which pull its lower mark down to −12.9 eV, and can pull its centre too, which comes out at −6.59 eV, so neither is given as a value.", "Within 1.5 eV of the Fermi level the density of states, per eV and atom and averaged over about 0.1 eV, is highest (1.02) at the lower end of that range. Within 1.5 eV of the Fermi level it is lowest (0.000) at the upper end of that range."]}, "run_times": {"this_property": ["Our DFT code, r²SCAN single point with density of states, 2 runs (8 atoms, 8×8×8 k-mesh, 14×14×14 k-mesh for the density of states): 42 to 47 s each on 16 vCPUs (AMD EPYC).", "Of these, the runs added for the analysis of the shells (methods run: r²SCAN) used 11 vCPU-minutes.", "Of these, the runs added for the analysis of the Fermi level (methods run: r²SCAN) used 13 vCPU-minutes.", "A calculation may also rest on runs that weren't added for it."]}}